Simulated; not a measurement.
{"formula": "VO(AsO4)", "space_group": "Pnma", "property": "Seebeck coefficient against doping and temperature", "of": {"carriers": "electrons"}, "method": {"name": "Boltzmann equation at a constant relaxation time, on r²SCAN's bands with spin–orbit coupling", "program": "The DFT code and BoltzTraP2 26.3.1", "known_error": "In our only tests with gaps over 1 eV in r²SCAN, on three oxides and TiCoSb, whose gaps reach 2.2 eV, it fell short of all 14 measured coefficients, typically by a third."}, "notes": ["BoltzTraP2 interpolated the bands from 64 k-points that symmetry leaves distinct, and misses further points near the edges by about 2 meV.", "Each mass is that of one parabolic band with as many electrons and the same conductivity or Seebeck coefficient.", "The values without an axis are for grains of all orientations side by side.", "While one sign of carrier conducts, the coefficient depends on how the relaxation time changes with energy, and not on its length. The second set of values has scattering in proportion to the density of states, which in doped crystals missed measurements by more, nearly always falling short, and sometimes had the wrong sign.", "Doping only moves the Fermi level in the static crystal's bands, which is crude at 10²¹ per cm³. Phonon drag and polarons are left out, and whether the crystal can be so doped or so heated isn't calculated.", "The remaining notes are on the crystal's structure and ground state.", "In our tests on thirteen oxides of pentavalent V, the gap in r²SCAN was from 13% narrower than the measured one to 30% wider, and more often wider."], "caution": "Some of these results are doubtful; see the notes after them.", "structure": {"cell": {"a": 7.812, "b": 6.337, "c": 7.328}, "sites": [["V", "4c", 0.1714, 0.25, 0.2364], ["As", "4c", 0.3805, 0.25, 0.6184], ["O", "4c", 0.0632, 0.25, 0.0027], ["O", "4c", 0.2016, 0.25, 0.4871], ["O", "4c", 0.3627, 0.25, 0.1696], ["O", "8d", 0.1207, 0.5401, 0.2572]], "relaxed_in": "r²SCAN", "starting_structure": "a calculated one from the Materials Cloud three-dimensional crystals database, as copied in the data set Massive Atomic Diversity"}, "values": {"net_doping_per_cm3": [1e+18, 1e+19, 1e+20, 1e+21], "seebeck_coefficient_microvolt_per_K": {"300 K": [-726, -528, -330, -134], "600 K": [-777, -579, -380, -180], "900 K": [-807, -609, -410, -211]}, "seebeck_coefficient_with_scattering_by_density_of_states_microvolt_per_K": {"300 K": [-690, -491, -294, -103], "600 K": [-747, -549, -350, -152], "900 K": [-786, -588, -390, -193]}, "seebeck_coefficient_by_axis_microvolt_per_K": {"a": {"300 K": [-706, -507, -309, -118], "600 K": [-768, -569, -371, -174], "900 K": [-793, -595, -396, -196]}, "b": {"300 K": [-759, -560, -361, -158], "600 K": [-800, -602, -403, -202], "900 K": [-832, -633, -435, -236]}, "c": {"300 K": [-708, -510, -311, -114], "600 K": [-750, -552, -353, -150], "900 K": [-772, -574, -375, -172]}}, "conductivity_over_relaxation_time_1e18_per_ohm_m_s": {"300 K": [0.0048, 0.048, 0.49, 4.8], "600 K": [0.0039, 0.039, 0.38, 3.5], "900 K": [0.0029, 0.029, 0.29, 2.7]}, "conductivity_over_relaxation_time_by_axis_1e18_per_ohm_m_s": {"a": {"300 K": [0.0037, 0.037, 0.36, 3.2], "600 K": [0.0026, 0.026, 0.26, 2.3], "900 K": [0.0019, 0.019, 0.19, 1.7]}, "b": {"300 K": [0.0054, 0.054, 0.55, 6.3], "600 K": [0.0053, 0.053, 0.53, 5.2], "900 K": [0.0045, 0.045, 0.45, 4.3]}, "c": {"300 K": [0.0055, 0.055, 0.54, 4.9], "600 K": [0.0036, 0.036, 0.36, 3.1], "900 K": [0.0024, 0.024, 0.24, 2.1]}}, "fermi_level_above_the_conduction_band_bottom_eV": {"300 K": [-0.16, -0.1, -0.04, 0.04], "600 K": [-0.37, -0.25, -0.13, 0.01], "900 K": [-0.6, -0.42, -0.24, -0.05]}, "conductivity_mass_in_electron_masses": {"300 K": [5.8, 5.8, 5.8, 5.9], "600 K": [7.3, 7.3, 7.3, 8.0], "900 K": [9.6, 9.6, 9.7, 10]}, "seebeck_mass_in_electron_masses": {"300 K": [6.1, 6.1, 6.0, 5.2], "600 K": [4.5, 4.5, 4.5, 4.0], "900 K": [3.8, 3.8, 3.8, 3.5]}, "highest_power_factor_over_relaxation_time_1e10_W_per_m_K2_s": {"300 K": 9.2, "600 K": 12, "900 K": 12}, "doping_at_that_power_factor_per_cm3": {"300 K": 7e+20, "600 K": 9e+20, "900 K": 1e+21}, "seebeck_coefficient_at_that_power_factor_microvolt_per_K": {"300 K": -170, "600 K": -190, "900 K": -211}, "gap_of_these_bands_eV": 2.26}, "ground_state": {"method": "r²SCAN", "program": "dft", "energy_above_hull_meV_per_atom": 0, "magnetic_order": "none"}, "notes_on_the_results": {"notes": ["The electrons are so heavy that they may hop rather than move in bands, which the calculation assumes.", "The bands have a gap of 2.26 eV, against a gap of 2.26 eV without spin–orbit coupling.", "Within 0.3 eV of their bottom, the conduction bands have minima at Γ (one valley) and at the zone-boundary point k = (0.5, 0.5, 0.5) (one valley, shared by 2 bands, 0.26 eV higher). Here k is in the reciprocal axes of the conventional cell. Valleys with a barrier of under 15 meV between them count as one.", "The highest power factor is sought among the dopings of 10¹⁷ to 10²¹ per cm³ that give the coefficient the carriers' own sign, and leave the Fermi level within 0.5 eV of the gap. At 900 K it is still rising at one of those limits."]}, "run_times": {"this_property": ["r²SCAN+SOC single point with band energies, 2 runs (28 atoms, 36 k-points): 32 s (bands at 30 k-points) and 53 s (bands at 62 k-points) on 16 vCPUs (AMD EPYC).", "BoltzTraP2, band interpolation and Boltzmann transport (28 atoms, 24 bands, 64 irreducible k-points): 5 s on 4 vCPUs (AMD EPYC).", "BoltzTraP2, band interpolation and search for valleys (28 atoms, 24 bands, 64 irreducible k-points): 2 s on 4 vCPUs (AMD EPYC).", "Together these used 23 vCPU-minutes."]}}